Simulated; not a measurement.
{"formula": "CuSCN", "space_group": "R3m", "property": "thermal expansion", "method": {"name": "the quasi-harmonic approximation to first order (Grüneisen's relation), by finite displacements in r²SCAN", "program": "The DFT code for the forces and stresses, with our own scripts for the phonons and their sums", "known_error": "In our test of r²SCAN on 31 insulators without moments, mostly simple and all bonded in three dimensions, the mean coefficient near 300 K was typically 9% from the measured one, and nine in ten were within 20%, while the seven whose axes were compared, all uniaxial, were typically 1 × 10⁻⁶/K off along an axis and 4 at worst, which a crystal that expands more may exceed."}, "notes": ["The phonons are frozen waves at 3 special wavevectors, in supercells of up to 16 atoms, with the crystal pulled and pushed by up to 0.8%.", "The modes and the stiffness are kept as at 0 K, so above 300 K a real crystal's coefficient usually rises further than these do.", "The full quasi-harmonic approximation, which lets the crystal soften as it swells, tends to overshoot in insulators. Here the full approximation takes each frequency as a straight line in the strain. In our test on seven cubic crystals, a fifth to a third of its rise over the first-order value came from that simplification.", "The listed modes are at the volume of 0 K, and their Grüneisen parameters are for pressure from all sides. A single mode's is less sure than a group's, above all at a low frequency.", "Left out are defects, melting and other changes of phase, and any anharmonicity beyond the modes' shift with strain.", "A mean coefficient is over the directions, and at one temperature unless a range is named. The bulk moduli are Reuss's bound. Those at 0 and 300 K are the static lattice's at those temperatures' volumes, so they have only the softening that comes from swelling. The modes are grouped by frequency, and their Grüneisen parameters are weighted by heat capacity. Those, the thermal pressures and any compliances are at the volume of 0 K with zero-point motion, and the mean coefficient is the thermal pressure over three times the modulus there.", "Wavevectors q are in the reciprocal axes of the conventional cell.", "The remaining notes are on the crystal's structure and ground state.", "r²SCAN puts Cu's and Ag's filled d levels too high, so such a compound's gap is typically 0.6 to 1.1 eV too narrow, and can close."], "caution": "Some of these results are doubtful; see the notes after them.", "structure": {"cell": {"a": 3.788, "c": 16.377}, "sites": [["Cu", "3a", 0, 0, 0], ["C", "3a", 0, 0, 0.1862], ["N", "3a", 0, 0, 0.115], ["S", "3a", 0, 0, 0.2876]], "relaxed_in": "r²SCAN", "starting_structure": "a calculated one from the Materials Project"}, "values": {"mean_linear_expansion_at_300_K_1e-6_per_K": 13.6, "expansion_by_axis_at_300_K_1e-6_per_K": {"a": 23, "b": 23, "c": -5.8}, "thermal_pressure_by_axis_at_300_K_MPa_per_K": {"a": 1.9, "b": 1.9, "c": 0.31}, "compliances_at_0_K_per_TPa": {"S11 + S12": 12.9, "S13": -2.01, "S33": 5.19}, "mean_linear_expansion_by_temperature_1e-6_per_K": {"100 K": 8.3, "200 K": 12.4, "300 K": 13.6, "400 K": 14.1, "500 K": 14.4, "700 K": 14.6, "1000 K": null, "1300 K": null}, "mean_linear_expansion_from_300_to_1000_K_1e-6_per_K": null, "fully_quasi_harmonic_expansion_at_300_K_1e-6_per_K": 14.8, "mean_gruneisen_parameter_at_300_K": 0.94, "mean_frequency_by_third_of_the_modes_cm-1": {"lowest": 93, "middle": 228, "highest": 951}, "gruneisen_parameter_by_third_of_the_modes": {"lowest": 0.8, "middle": 1.6, "highest": -0.1}, "part_of_mean_expansion_by_third_of_the_modes_1e-6_per_K": {"lowest": 5.1, "middle": 8.7, "highest": -0.3}, "thermal_pressure_at_300_K_MPa_per_K": 1.8, "zero_point_swelling_percent_of_volume": 0.72, "volume_at_300_K_Å3_per_atom": 17.22, "density_at_300_K_g_per_cm3": 2.93, "static_bulk_modulus_GPa": 45, "bulk_modulus_at_0_K_GPa": 43, "bulk_modulus_at_300_K_GPa": 42, "heat_capacity_at_constant_pressure_at_300_K_J_per_K_mol_atoms": 19.6, "specific_heat_at_300_K_J_per_g_K": 0.645, "calculated_wavevectors": [{"at": "q = (1/4, 0, 1/4)", "percent_of_zone": 25.0, "modes_as_cm-1_and_gruneisen_parameter": [[40, -0.2], [44, -0.9], [93, 2.3], [117, 0.9], [145, 0.7], [217, 2.44], [238, 2.22], [276, 1.13], [428, -0.25], [431, -0.2], [775, 0.37], [2182, 0.11]]}, {"at": "q = (0, 1/4, 5/4)", "percent_of_zone": 25.0, "modes_as_cm-1_and_gruneisen_parameter": [[48, -1.1], [81, 1.8], [133, 1.0], [148, 0.0], [156, 1.0], [201, 3.2], [233, 2.21], [291, 0.95], [420, -0.28], [429, -0.21], [766, 0.37], [2184, 0.1]]}, {"at": "q = (1/4, 1/4, 3/4)", "percent_of_zone": 50.0, "modes_as_cm-1_and_gruneisen_parameter": [[66, 0.7], [74, 0.4], [118, 2.6], [133, 0.8], [161, 0.6], [237, 2.38], [258, 1.83], [284, 1.19], [425, -0.24], [435, -0.17], [768, 0.36], [2171, 0.1]]}]}, "measured": ["Measured on CuSCN (phase not stated): density 2843 kg/m³ (298 K).", "Measured on CuSCN (phase not stated): density 2.85 g/cm³ (288 to 298 K).", "Measured on CuCSN (Pbca): volume 16.53 Å³/atom (diffraction)."], "ground_state": {"method": "r²SCAN", "program": "dft", "energy_above_hull_meV_per_atom": 286, "magnetic_order": "none"}, "notes_on_the_results": {"notes": ["As a check, a set that samples the zone more coarsely (2 special wavevectors, in supercells of up to 16 atoms) gives a mean coefficient of 13.4 × 10⁻⁶/K and a mean Grüneisen parameter of 0.92, both at 300 K. Along an axis the two sets' coefficients differ by up to 0.3 × 10⁻⁶/K. Both sets were chosen by the learned potentials PET-OMAD and PET-MAD, which give 8.6 and 10.1 × 10⁻⁶/K for the mean coefficient at 300 K, on structures that the potentials relaxed and DFT didn't.", "By 1000 K its length along an axis has changed by over 1.7%, beyond which this first-order theory isn't trusted. At face value, and if the crystal stays solid, its mean coefficients in 10⁻⁶/K are 14.8 at 1000 K, 14.9 at 1300 K and an average of 14.5 from 300 to 1000 K, none of which is counted as a result.", "In the coarser set of wavevectors, the Grüneisen parameters of the groups of modes differ by up to 0.07, and their mean frequencies by up to 3%.", "Modes with a negative Grüneisen parameter cancel 9% of what the rest adds to the mean coefficient. In the coarser set that share is 8%.", "In DFT the crystal has no imaginary mode at the wavevectors that were calculated for these numbers, near the volume that zero-point motion gives it. It is stable throughout the zone in the learned potentials PET-OMAD, PET-MAD and PET-OMat, on structures that the potentials relaxed and DFT didn't.", "A separate calculation of its harmonic spectrum, by frozen waves, found no imaginary mode at its own wavevectors."]}, "run_times": {"this_property": ["The learned potential PET-OMAD, relaxation, and quasi-harmonic phonons in supercells (4-atom unit cell): 50 s on 4 vCPUs (Intel Xeon).", "The learned potential PET-MAD, relaxation, and quasi-harmonic phonons in supercells (4-atom unit cell): 44 s on 4 vCPUs (Intel Xeon).", "The learned potential PET-OMat, relaxation, and quasi-harmonic phonons in supercells (4-atom unit cell): 43 s on 4 vCPUs (Intel Xeon).", "r²SCAN single point, 16 runs (4 atoms, 320 k-points): 5 to 10 s each on 4 vCPUs (Intel Xeon), summing to 2.2 min.", "r²SCAN single point, 168 runs (16 atoms): from 5 s to 26 s (both of those: 80 k-points) on 16 vCPUs, summing to 38 min.", "Together these used 10 vCPU-hours."]}}